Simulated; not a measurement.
{"formula": "AuAsOS", "space_group": "P2_1", "property": "electronic permittivity and Born charges", "method": {"name": "HSE06 perturbation theory, with the ions held, on the structure from r²SCAN", "program": "dft", "known_error": "In our tests of HSE06 on 19 crystals without moments, the electronic permittivity was typically 2% from the measured one, and at worst 35% too low."}, "notes": ["The indices and the reflectance, at normal incidence, hold well below the gap and above the vibrations, and the polarisability is by Clausius and Mossotti's relation. A single permittivity is a mean over directions, and the single index and the reflectance follow from the mean electronic permittivity. The principal indices are listed lowest first, and the birefringence is their spread.", "Tensors have x along a and y in the plane of a and b, and a Born tensor is that of the atom at its site's listed position, with a row for each direction of the field. An element's sites are numbered in the structure's order.", "The structure's stability wasn't tested in HSE06.", "The values leave out spin–orbit coupling.", "The remaining notes are on the crystal's structure and ground state.", "In our tests on compounds of Rh, Ir, Pd, Pt or Au with oxygen or a halogen, the gap in r²SCAN was typically 30 to 50% narrower than HSE06's, which may itself be too wide.", "With spin–orbit coupling a gap in r²SCAN is usually too narrow, so it needn't be nearer the real one than the gap without."], "caution": "The crystal's structure or ground state is in some doubt; see the notes after the results.", "values": {"electronic_permittivity": 4.84, "refractive_index": 2.2, "principal_refractive_indices": [2.089, 2.195, 2.312], "birefringence": 0.223, "reflectance_below_the_gap": 0.141, "electronic_polarisability_Å3_per_formula_unit": 12.3, "electronic_permittivity_tensor": [[5.28, 0, 0.17], [0, 4.37, 0], [0.17, 0, 4.88]], "born_charges_e": [{"site": "Au1", "mean": 0.17, "tensor": [[0.53, 0.24, 0.01], [0.34, 0.14, -0.1], [0.03, -0.03, -0.17]]}, {"site": "Au2", "mean": 0.26, "tensor": [[0.13, 0.03, 0.02], [-0.09, 0.15, -0.14], [0, -0.08, 0.5]]}, {"site": "As1", "mean": 3.57, "tensor": [[2.54, -0.08, 0.32], [0.69, 3.28, -0.44], [1.29, 0.34, 4.89]]}, {"site": "As2", "mean": 2.32, "tensor": [[2.42, 0.34, 0.89], [0.35, 1.96, -0.34], [0.89, -0.99, 2.57]]}, {"site": "O1", "mean": -2.5, "tensor": [[-0.84, 0.47, -0.25], [-0.13, -2.73, 2.07], [0.26, 1.86, -3.95]]}, {"site": "O2", "mean": -2.06, "tensor": [[-2.58, 1.21, -0.89], [0.68, -1.29, 0.44], [-2.7, 1.67, -2.32]]}, {"site": "S1", "mean": -0.83, "tensor": [[-1.14, -0.29, 0.27], [-0.27, -0.51, 0.28], [0.52, 0.17, -0.84]]}, {"site": "S2", "mean": -0.92, "tensor": [[-1.07, 0.44, -0.37], [0.13, -1.0, 0.49], [-0.28, 0.52, -0.69]]}]}, "structure": {"cell": {"a": 6.607, "b": 4.559, "c": 12.325, "beta": 98.16}, "sites": [["Au", "2a", 0.0544, 0, 0.1866], ["Au", "2a", 0.3406, 0.2102, -0.0003], ["As", "2a", 0.0335, 0.7502, 0.5926], ["As", "2a", 0.452, 0.3899, 0.7046], ["O", "2a", 0.0804, -0.077, 0.466], ["O", "2a", 0.2971, 0.6286, 0.6151], ["S", "2a", 0.2229, 0.2003, 0.8141], ["S", "2a", 0.3598, 0.2465, 0.1874]], "relaxed_in": "r²SCAN", "starting_structure": "a calculated one from the Open Quantum Materials Database"}, "ground_state": {"method": "r²SCAN", "program": "dft", "energy_above_hull_meV_per_atom": 65, "magnetic_order": "none"}, "notes_on_the_results": {"notes": ["The remaining notes are on the crystal's structure and ground state.", "The crystal's relaxation moved far from the starting structure."]}, "run_times": {"this_property": ["HSE06 single point (16 atoms, 12 k-points): 27 s on 16 vCPUs (Intel Xeon).", "HSE06 DFPT permittivity and Born charges with their ground state (16 atoms, 12 k-points, further k-points of its own for the field's response): 6.5 min on 16 vCPUs (Intel Xeon).", "Together these used 1.8 vCPU-hours."]}}